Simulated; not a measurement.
{"step": "CH3CH2C* → CH3CHC* + H*", "face": "Rh(211)", "about": "Part of a network of reactions for the thermal atomic layer deposition of Rh on itself. The slab was cut from the crystal at rev-vdW-DF2's lattice (a = 3.811 Å), and is 8.4 Å thick, with its lowest 50% of atoms held. It has (111) terraces three atoms wide, between (100) steps. In rev-vdW-DF2's tests of this slab with Cl, CO and an adatom, a finer k-mesh than the energies' moved an energy of adsorption by up to 0.02 eV (1.3%), a wider cell (where the site was the same) by 0.006 eV (0.4%), and more held layers by 0.03 eV (1.7%), where the percentages are of those energies' mean size. The clean slab has no moment in rev-vdW-DF2, but r²SCAN+rVV10 has a magnetic state that is 2 meV an atom lower, which isn't used.", "method": "Plane-wave PAW DFT in our DFT code. rev-vdW-DF2 made the structures and vibrations, from starts that learned potentials proposed, and r²SCAN+rVV10, optB88-vdW and RPBE are single points on those structures. optB88-vdW is close kin to rev-vdW-DF2, so their agreement shows little, and RPBE has no dispersion, so it binds large fragments too weakly. A star marks what is adsorbed. Each fragment is alone in its cell on a clean face, where a film that grows is crowded and rough. Energies are electronic, with no zero-point energy unless they say so. The slab is Rh72, with its lowest 36 atoms held, in a cell of 1.07 nm² by 25 Å, with a dipole correction. Its k-mesh is 2×2 shifted for structures and 3×3 for energies, which are extrapolated from a Gaussian smearing of 0.2 eV. Each energy had a search for lower electronic states. rev-vdW-DF2's also tested for a magnet, and the other methods have spin only where it found one. Wavenumbers are with the slab held still, so by the reduced mass the stretch of a bond to one of its atoms is too low, by up to about half where that atom is much the lighter. Reactants and products are each at their lowest found, and apart, from runs that aren't among those timed here. Atoms count as bonded within 1.22 times the sum of their covalent radii plus 0.1 Å, and hollows of different stacking aren't told apart.", "search": "The learned potential PET-MAD began 18 scans and 40 guesses with the bonds half made, and refined the lowest, which it also tried at 24 other places. Another learned potential climbed from 32 copies of the lowest tops. DFT tried 4 of the lowest paths, and a lower one may exist. Moves between sites and conformers are taken to be faster than the step. One calculator jumped between all these structures, which is the likely cause of any warning on its trajectory's energy.", "known_errors": ["Against 15 barriers of small molecules on Ru, Rh, Ir and NiAl, derived from measurements (three are those of functionals that match molecular beams, one of them RPBE), the mean absolute error was 0.41 eV (46% of the mean size) in rev-vdW-DF2, 0.50 (55%) in r²SCAN+rVV10, 0.35 (39%) in optB88-vdW and 0.16 (18%) in RPBE. On average rev-vdW-DF2 put the 7 from the gas 0.56 eV (77%) too low, the 5 splittings on the surface 0.29 eV (31%) too low and the 3 recombinations 0.28 eV (22%) too high. In rev-vdW-DF2, 29 differences between them of over 0.2 eV (0.87 on average) were 58% off, and 86% had the right sign. So rev-vdW-DF2 missed our pass mark (0.2 eV and 25%, with differences under 50% off and 85% right in sign). RPBE met it. Trends between faces are barely tested. No measured case had a halogen, a precursor or a large ligand, or was on Mo or a silicide.", "A random 162 steps were searched again on PET-MAD alone, about three times as hard and from another seed. In rev-vdW-DF2 its top was over 0.1 eV lower (about 14% of a typical barrier) in 24, and that much higher in 11. Only 10 of the lower ones were converged saddles that lead to the products, and those were at most 0.5 eV lower.", "As a test of the program alone, VASP made r²SCAN+rVV10 single points on the same structures for 1099 steps of smaller fragments without spin. Its barriers differed from our DFT code's by a mean 0.004 eV (0.6% of their mean size), and by at most 0.03."], "outcome": "The top is a saddle that was converged on DFT's forces, with a negative curvature along its mode. DFT relaxations from its two sides gave the structures before and after it. Those could stop at 0.05 eV/Å, so either may be a shelf and no true minimum.", "top_above_the_reactants_eV": {"rev-vdW-DF2": 0.59, "r²SCAN+rVV10": 0.56, "optB88-vdW": 0.67, "RPBE": 0.72, "range": "0.16 eV, 25% of their mean size (0.11 eV without RPBE)"}, "reaction_energy_eV": {"rev-vdW-DF2": -0.1, "r²SCAN+rVV10": -0.23, "optB88-vdW": 0.0, "RPBE": 0.25, "range": "0.48 eV, 331% of their mean size (0.23 eV without RPBE)", "signs": "differ, but only by RPBE's"}, "rates": {"about": "By transition-state theory, at kT/h over the highest in free energy of the top and the two sides, with no tunnelling, diffusion or count of equivalent paths. Where two fragments meet, a constant is per site, and is to be multiplied by both coverages. The adsorbate's atoms vibrate harmonically on a rigid slab, with imaginary modes and those under 50 cm⁻¹ raised to that, which understates the entropy of what is loosely bound.", "°C": [200, 300, 400], "forward": {"rev-vdW-DF2_zero_point_change_to_the_top_eV": -0.15, "rev-vdW-DF2_prefactor_over_the_top_at_300_°C_per_s": "2.8e+12", "log10_rate_constant_per_s": {"rev-vdW-DF2": [7.7, 8.5, 9.2], "r²SCAN+rVV10": [8.0, 8.8, 9.4], "optB88-vdW": [6.8, 7.9, 8.6], "RPBE": [6.3, 7.4, 8.2], "range": [1.7, 1.4, 1.2], "range_without_RPBE": [1.2, 0.9, 0.8]}}, "backward": {"rev-vdW-DF2_zero_point_change_to_the_top_eV": 0.04, "rev-vdW-DF2_prefactor_over_the_top_at_300_°C_per_s": "5.0e+12", "log10_rate_constant_per_s": {"rev-vdW-DF2": [4.9, 6.3, 7.3], "r²SCAN+rVV10": [3.9, 5.5, 6.6], "optB88-vdW": [5.2, 6.5, 7.4], "RPBE": [7.3, 8.3, 8.9], "range": [3.4, 2.8, 2.3], "range_without_RPBE": [1.3, 1.0, 0.8]}}}, "in_rev-vdW-DF2": {"apart": {"CH3CH2C*": "C to 3 Rh", "CH3CHC*": "C to 3 Rh; C to 1 Rh", "H*": "H to 2 Rh"}, "along_the_path": {"before": {"eV_against_the_top_on_the_structures_mesh": -0.58, "parting_C2–H3_Å": 1.11, "bonded": "C to 3 Rh"}, "top": {"eV_against_the_top_on_the_structures_mesh": 0.0, "parting_C2–H3_Å": 1.62, "bonded": "C to 3 Rh; C to 1 Rh; H to 1 Rh"}, "after": {"eV_against_the_top_on_the_structures_mesh": -0.58, "parting_C2–H3_Å": 2.75, "bonded": "C to 3 Rh; C to 1 Rh; H to 2 Rh"}}, "at_the_top": {"bonds_to_the_slab_Å": {"C1–Rh(s)": [1.96, 1.97, 2.02], "C2–Rh(s)": [2.26], "H3–Rh(s)": [1.64]}, "own_bonds_Å": {"C1–C2": 1.44, "C2–H4": 1.1, "C2–C5": 1.51, "C5–H6": 1.1, "C5–H7": 1.1, "C5–H8": 1.1}, "bader_charge_e": -0.26, "bader_charges_e": {"C1": -0.35, "C2": -0.03, "H3": -0.03, "H4": 0.06, "C5": 0.04, "H6": 0.02, "H7": 0.02, "H8": 0.01}, "work_function_eV": {"clean": 5.15, "with_it": 4.6}, "d_band_centre_of_the_bonded_atoms_when_clean_eV": -1.68, "largest_move_of_a_slab_atom_Å": 0.17, "wavenumbers_cm-1": "839i 91 125 187 247 290 413 468 532 590 904 964 1032 1049 1178 1302 1352 1420 1424 1821 2924 2983 2995 3018", "structure_Å": "C1 0.00 0.00 0.92; C2 -0.52 0.68 2.08; H3 -0.87 2.20 1.65; H4 0.24 1.00 2.81; C5 -1.84 0.26 2.69; H6 -2.58 0.01 1.91; H7 -1.68 -0.63 3.31; H8 -2.26 1.06 3.32; Rh(s) -0.78 -0.91 -0.65; Rh(s) 1.76 -0.04 0.07; Rh(s) -0.45 1.79 0.11"}}, "run_times": ["a search for a fragment's poses with the learned potential PET-MAD (80 atoms): 487 s on 16 vCPUs (AMD EPYC).", "a search for a step's saddles with the learned potential PET-MAD (80 atoms): 835 s on 16 vCPUs (Intel Xeon).", "rev-vdW-DF2 search for a saddle and its ends in our DFT code, with the learned potential PET-MAD choosing the steps, 2 runs (80 atoms): 820 to 1,134 s each on 16 vCPUs (AMD EPYC, Intel Xeon).", "rev-vdW-DF2 relaxation of a slab in our DFT code (72 atoms): 34 s on 16 vCPUs (AMD EPYC).", "rev-vdW-DF2 single point on a slab in our DFT code, with a search for lower electronic states, 3 runs (72 to 80 atoms): 25 to 363 s each on 16 vCPUs (AMD EPYC).", "r²SCAN+rVV10 single point on a slab in our DFT code, with a search for lower electronic states, 2 runs (72 to 80 atoms): 122 to 177 s each on 16 vCPUs (AMD EPYC).", "optB88-vdW single point on a slab in our DFT code, with a search for lower electronic states, 2 runs (72 to 80 atoms): 38 to 55 s each on 16 vCPUs (AMD EPYC).", "RPBE single point on a slab in our DFT code, with a search for lower electronic states, 2 runs (72 to 80 atoms): 29 to 48 s each on 16 vCPUs (AMD EPYC).", "searches for saddles and their ends with a learned potential, and not DFT (80 atoms): 7 s on one shared H100.", "rev-vdW-DF2 force constants of an adsorbate by finite differences in our DFT code, 2 runs (80 atoms): 643 to 669 s each on 16 vCPUs (Intel Xeon)."]}